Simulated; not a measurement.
{"formula": "Sb2Se3", "space_group": "Pnma", "property": "a dopant's or impurity's charge states, levels and formation energy", "of": {"defect": "Ag on Sb's site", "site": ["Sb", "4c", 0.0304, 0.25, 0.171]}, "series": ["Guests on Sb's site in Sb2Se3 (Pnma)", "Ag on Sb's site in different crystals"], "results": {"r²SCAN+rVV10": {"method": {"name": "r²SCAN+rVV10 supercell at one k-point, searched from several starting structures in PBEsol, with more supplied afterwards, corrected for its size, and set against HSE06's band edges, with the energies of the states that are stable or nearly so from a larger supercell of 120 atoms at four k-points", "program": "VASP 6.6.1 for the supercells and the alignment of the band edges, and our DFT code for the host's permittivities, gap in HSE06 and competing phases, with our own scripts for the search, the relaxations and the size correction", "known_error": "As it's run here, against 33 measured levels of 4d and 5d metals on a site (21 in Si or Ge), this method was 0.18 eV off on average, or 14% of the gap (35% at worst), and mostly too high, where guessing mid-gap is 26% off. Any that it didn't find in the gap (5) count as at its edge. That passed our mark. The tests of the method as it's run here weren't blind: the calculation, and our rules for which values count, were refined after results on those cases had been seen, though nothing was fitted to them. Formation energies were checked only for 8 interstitial 3d metals in Si, and were 0.43 eV (16%) from measured ones on average, and mostly too low.", "formation_energies": "They are VASP's, all raised by 0.02 eV, which is our DFT code's difference from it on single points at a charge of −2, each with its own elements. That is because VASP's PAW files here are lighter."}, "values": {"host_band_gap_in_HSE06_eV": 1.41, "stable_charges": [1, 0, -1, -2], "transition_levels": [{"charges": "+1/0", "above_valence_band_eV": 0.2, "below_conduction_band_eV": 1.21}, {"charges": "0/-1", "above_valence_band_eV": 0.23}, {"charges": "-1/-2", "above_valence_band_eV": 0.47, "below_conduction_band_eV": 0.94}], "formation_energy_with_fermi_level_at_valence_band_top_eV": {"+2": 0.8, "+1": 0.75, "0": 0.94, "-2": 1.65, "-4": 4.51}, "formation_energy_with_fermi_level_in_mid_gap_eV": 0.23, "growth_for_these_energies": {"favours_the_defect": "most", "chemical_potentials_from_elements_at_0_K_eV": {"Ag": -0.16, "Sb": -0.65}, "in_equilibrium_with": ["solid AgSe₂ (structure by analogy)", "solid Ag₂Se from the Materials Project"]}, "unpaired_electrons": {"+1": 1, "0": 0, "-1": 1, "-2": 0}, "capture_of_a_carrier": {"check_of_the_relaxation_energy": {"method": "r²SCAN+rVV10 in VASP, on its own structures, corrected for each cell's size", "in_the_first_supercell_at_one_k_point_eV": 0.21, "in_120_atoms_with_four_k_points_eV": 0.17}, "charge_before": -1, "captures": "electron", "zero_phonon_line_eV": 0.94, "relaxation_energy_eV": 0.21, "mean_phonon_energy_meV": 16, "huang_rhys_factor": 12.9, "classical_barrier_to_nonradiative_capture_eV": 0.65, "emission_peak_if_radiative_eV": 0.73, "emission_width_at_300_K_eV": 0.25}}, "bader_charges": {"method": "Bader's partition of r²SCAN+rVV10's density in our DFT code, on VASP's structures and spins, in units of e. They are usually much smaller than formal charges.", "by_the_cell's_charge": {"+1": {"guest": 0.44, "atom_that_it_replaces": 1.01, "nearest_neighbours": [{"element": "Se", "count": 5, "mean_charge": -0.49, "in_the_perfect_crystal": -0.68}]}, "0": {"guest": 0.37, "atom_that_it_replaces": 1.01, "nearest_neighbours": [{"element": "Se", "count": 5, "mean_charge": -0.6, "in_the_perfect_crystal": -0.68}]}, "−1": {"guest": 0.39, "atom_that_it_replaces": 1.01, "nearest_neighbours": [{"element": "Se", "count": 4, "mean_charge": -0.63, "in_the_perfect_crystal": -0.67}]}, "−2": {"guest": 0.33, "atom_that_it_replaces": 1.01, "nearest_neighbours": [{"element": "Se", "count": 4, "mean_charge": -0.69, "in_the_perfect_crystal": -0.67}]}}}, "second_code": {"method": "Our DFT code repeated the stable states in r²SCAN+rVV10 as single points on VASP's structures and spins, with its own PAW files and its own energies of the elements. It then searched each for a lower electronic state, with the spin free and the atoms held. The structures, the band edges, any change in a larger supercell and any hydrogen-like estimate are taken from the first calculation, so those aren't checked.", "levels_above_valence_band": {"(+1/0)": {"VASP_eV": 0.2, "dft_eV": 0.21, "difference_as_percent_of_the_gap": 0.8}, "(0/−1)": {"VASP_eV": 0.23, "dft_eV": 0.25, "difference_as_percent_of_the_gap": 1.3}, "(−1/−2)": {"VASP_eV": 0.47, "dft_eV": 0.48, "difference_as_percent_of_the_gap": 0.6}}, "formation_energy_from_the_elements_in_mid_gap": {"VASP_eV": 0.7, "dft_eV": 0.72, "difference_as_percent": 2.6}, "search_by_charge": {"+1": "It found no state more than 0.05 eV lower.", "0": "It found no state more than 0.05 eV lower.", "−1": "It found no state more than 0.05 eV lower.", "−2": "It found no state more than 0.05 eV lower."}}, "g0w0": {"method": "Our DFT code ran G₀W₀ from r²SCAN, without spin–orbit coupling, on the host's own cell, with a k-mesh of 4×2×2, and on the defect's closed shells, with the supercell's 60 sites and one k-point. A closed shell's quasiparticle gives the level with the atoms held, and our own code corrects that for the cell's size, taking its charge as a point. VASP's energy of the relaxation that follows is added where an electron leaves, and subtracted where one arrives. A level that takes several electrons at once is the mean of its steps. These levels weren't converged in the cell's size or checked against measurements, and a d or f level can depend strongly on the functional from which G₀W₀ starts.", "host's_gap_eV": 1.41, "levels": {"(+1/0)": {"r²SCAN+rVV10's_level_as_percent_of_HSE06's_gap": 14, "no_value_in_G₀W₀": "Some of the charge went to a band."}}}}, "HSE06": {"method": {"name": "HSE06 supercell at one k-point, with the atoms relaxed from where r²SCAN+rVV10 left them after a search in PBEsol, and from the structures that were supplied afterwards, and corrected for its size, with r²SCAN+rVV10's changes of energy in a larger supercell of 120 atoms at four k-points", "program": "Our DFT code, after the semilocal runs in VASP 6.6.1, with our own scripts for the search, the relaxations and the size correction", "known_error": "As it's run here, against 33 measured levels of 4d and 5d metals on a site (21 in Si or Ge), this method was 0.12 eV off on average, or 10% of the gap (32% at worst), and mostly too high, where guessing mid-gap is 26% off. Any that it didn't find in the gap (6) count as at its edge. That passed our mark. The tests of the method as it's run here weren't blind: the calculation, and our rules for which values count, were refined after results on those cases had been seen, though nothing was fitted to them."}, "values": {"host_band_gap_eV": 1.44, "stable_charges": [2, 1, 0, -2], "further_charges_may_be_stable": true, "transition_levels": [{"charges": "+2/+1", "above_valence_band_eV": 0.07, "below_conduction_band_eV": 1.37}, {"charges": "+1/0", "above_valence_band_eV": 0.16, "below_conduction_band_eV": 1.28}, {"charges": "0/-2", "above_valence_band_eV": 0.4, "below_conduction_band_eV": 1.04}]}}, "DD-RSH-CAM": {"method": {"name": "DD-RSH-CAM supercell at one k-point, with the atoms relaxed from where r²SCAN+rVV10 left them after a search in PBEsol, and also from where the other hybrid did, and from the structures that were supplied afterwards, and corrected for its size, with r²SCAN+rVV10's changes of energy in a larger supercell of 120 atoms at four k-points", "program": "Our DFT code, after the semilocal runs in VASP 6.6.1, with our own scripts for the search, the relaxations and the size correction", "known_error": "As it's run here, against 31 measured levels of 4d and 5d metals on a site (21 in Si or Ge), this method was 0.17 eV off on average, or 13% of the gap (32% at worst), and mostly too high, where guessing mid-gap is 25% off. Any that it didn't find in the gap (6) count as at its edge. That passed our mark. It gave no value for 2 more. The tests of the method as it's run here weren't blind: the calculation, and our rules for which values count, were refined after results on those cases had been seen, though nothing was fitted to them."}, "values": {"host_band_gap_eV": 1.37, "stable_charges": [2, 1, 0, -2], "further_charges_may_be_stable": true, "transition_levels": [{"charges": "+2/+1", "above_valence_band_eV": 0.05, "below_conduction_band_eV": 1.32}, {"charges": "+1/0", "above_valence_band_eV": 0.09, "below_conduction_band_eV": 1.28}, {"charges": "0/-2", "above_valence_band_eV": 0.37, "below_conduction_band_eV": 1.01}]}}}, "formation_energy_from_the_elements_in_mid_gap": {"about": "The guest comes from its element at 0 K, and any atom that it replaces returns to its own, so no compound limits their chemical potentials. The Fermi level is in the middle of HSE06's gap, and each method has its own lowest charge there. The elements have r²SCAN's structures and magnetic orders in each method, but for weak moments and moves worth under 0.05 eV, and any change that r²SCAN found in a larger supercell is added in each. Unless it's noted otherwise, the r²SCAN and rev-vdW-DF2 values are VASP's, shifted by our DFT code's difference from it on single points in r²SCAN. The HSE06 value comes from the same code and supercells as its levels, with no dispersion forces. The rev-vdW-DF2 value comes from single points in VASP on r²SCAN's structures and spins, at each charge within 0.5 eV of the lowest in r²SCAN. HSE06's and rev-vdW-DF2's formation energies haven't been checked against measurements.", "r²SCAN+rVV10": {"program": "VASP, shifted towards our DFT code", "charge": -2, "energy_eV": 0.72}, "HSE06": {"program": "our DFT code", "charge": -2, "energy_eV": 0.55, "by_charge_with_fermi_level_at_valence_band_top_eV": {"+2": 0.95, "+1": 1.03, "−2": 1.99}}, "rev-vdW-DF2": {"program": "VASP, shifted towards our DFT code", "charge": -2, "energy_eV": 0.84}}, "explaining_quantities": {"about": "These are for the first supercell, and the charges that came out stable, except those whose energy is only an estimate. Each functional relaxes from the last one's structure, and stops once it's predicted to gain under 8 meV more (16 in r²SCAN, after its first step), so distances may be a few hundredths of an Å off its own minimum, or still the last one's. One k-point can split bonds that should be equal, by as much as 6% for a soft centre in a narrow gap, and so a splitting of that size doesn't show a real distortion. A guest's move off its site may be false too. Orbitals are Kohn–Sham ones at the supercell's one k-point, which misses the band edges, and count from that functional's own valence-band top with no correction for the cell's charge, so they aren't transition levels. The nearest atoms needn't all be bonded.", "host_band_edges_on_r²SCAN+rVV10's_structure_with_the_mean_potentials_aligned": {"r²SCAN+rVV10": {"valence_band_top_eV": 0.0, "conduction_band_bottom_eV": 1.09}, "HSE06": {"valence_band_top_eV": -0.21, "conduction_band_bottom_eV": 1.21}}, "host_static_permittivity_in_r²SCAN_principal_values": [12.8, 101.4, 108.6], "r²SCAN+rVV10": {"moments_and_shares": "within VASP's atomic spheres", "nearest_atoms_of_the_replaced_atom_Å": {"Se": [2.67, 2.68, 2.69, 3.2, 3.22, 3.25]}, "by_charge": {"+1": {"nearest_atoms_Å": {"Se": [2.66, 2.7, 2.72, 2.8, 3.22, 3.57]}, "guest_off_its_site_Å": 0.47, "largest_move_of_a_host_atom_Å": 0.96, "the_cell's_moment_μB": 1, "moment_on_the_guest_μB": 0.11, "highest_filled_orbital": {"eV": -0.08, "percent_on_the_guest": 11}, "lowest_empty_orbital": {"eV": 0.18, "percent_on_the_guest": 19}}, "0": {"nearest_atoms_Å": {"Se": [2.68, 2.69, 2.7, 2.85, 3.19], "Sb": [3.59]}, "guest_off_its_site_Å": 0.97, "largest_move_of_a_host_atom_Å": 1.16, "the_cell's_moment_μB": 0, "highest_filled_orbital": {"eV": -0.04, "percent_on_the_guest": 11}, "lowest_empty_orbital": {"percent_on_the_guest": 1}}, "-1": {"nearest_atoms_Å": {"Se": [2.64, 2.64, 2.64, 2.72, 3.79, 3.79]}, "guest_off_its_site_Å": 0.67, "largest_move_of_a_host_atom_Å": 0.37, "the_cell's_moment_μB": 1, "moment_on_the_guest_μB": 0.14, "highest_filled_orbital": {"eV": 0.05, "percent_on_the_guest": 16}, "lowest_empty_orbital": {"eV": 0.27, "percent_on_the_guest": 21}}, "-2": {"nearest_atoms_Å": {"Se": [2.65, 2.66, 2.72, 2.72, 3.85, 3.9]}, "guest_off_its_site_Å": 0.69, "largest_move_of_a_host_atom_Å": 0.44, "the_cell's_moment_μB": 0, "highest_filled_orbital": {"eV": 0.21, "percent_on_the_guest": 22}, "lowest_empty_orbital": {"eV": 1.39, "percent_on_the_guest": 0}}}}, "HSE06": {"moments_and_shares": "Hirshfeld's and Voronoi's, in our DFT code", "nearest_atoms_of_the_replaced_atom_Å": {"Se": [2.64, 2.66, 2.67, 3.21, 3.25, 3.26]}, "by_charge": {"+2": {"nearest_atoms_Å": {"Se": [2.61, 2.62, 2.73, 2.97, 3.34], "Sb": [3.51]}, "guest_off_its_site_Å": 0.84, "largest_move_of_a_host_atom_Å": 0.85, "the_cell's_moment_μB": 0, "highest_filled_orbital": {"eV": -0.1, "percent_on_the_guest": 1}, "lowest_empty_orbital": {"eV": 1.46, "percent_on_the_guest": 4}}, "+1": {"nearest_atoms_Å": {"Se": [2.66, 2.67, 2.68, 2.81, 3.27, 3.67]}, "guest_off_its_site_Å": 0.52, "largest_move_of_a_host_atom_Å": 1.08, "the_cell's_moment_μB": 1, "moment_on_the_guest_μB": 0.12, "highest_filled_orbital": {"eV": -0.08, "percent_on_the_guest": 1}, "lowest_empty_orbital": {"eV": 0.52, "percent_on_the_guest": 12}}, "0": {"nearest_atoms_Å": {"Se": [2.7, 2.71, 2.71, 2.84, 3.22], "Sb": [3.61]}, "guest_off_its_site_Å": 0.97, "largest_move_of_a_host_atom_Å": 1.15, "the_cell's_moment_μB": 0, "highest_filled_orbital": {"eV": -0.08, "percent_on_the_guest": 3}, "lowest_empty_orbital": {"eV": 1.65, "percent_on_the_guest": 1}}, "-2": {"nearest_atoms_Å": {"Se": [2.68, 2.69, 2.72, 2.78, 3.86, 3.9]}, "guest_off_its_site_Å": 0.67, "largest_move_of_a_host_atom_Å": 0.44, "the_cell's_moment_μB": 0, "highest_filled_orbital": {"eV": 0.14, "percent_on_the_guest": 10}, "lowest_empty_orbital": {"eV": 1.79, "percent_on_the_guest": 0}}}}, "DD-RSH-CAM": {"moments_and_shares": "Hirshfeld's and Voronoi's, in our DFT code", "nearest_atoms_of_the_replaced_atom_Å": {"Se": [2.66, 2.67, 2.68, 3.2, 3.25, 3.25]}, "by_charge": {"+2": {"nearest_atoms_Å": {"Se": [2.64, 2.64, 2.77, 2.95, 3.35], "Sb": [3.54]}, "guest_off_its_site_Å": 0.84, "largest_move_of_a_host_atom_Å": 0.85, "the_cell's_moment_μB": 0, "highest_filled_orbital": {"eV": -0.11, "percent_on_the_guest": 1}, "lowest_empty_orbital": {"eV": 1.35, "percent_on_the_guest": 4}}, "+1": {"nearest_atoms_Å": {"Se": [2.7, 2.71, 2.72, 2.84, 3.24, 3.63]}, "guest_off_its_site_Å": 0.51, "largest_move_of_a_host_atom_Å": 1.07, "the_cell's_moment_μB": 1, "moment_on_the_guest_μB": 0.08, "highest_filled_orbital": {"eV": -0.09, "percent_on_the_guest": 1}, "lowest_empty_orbital": {"eV": 0.41, "percent_on_the_guest": 9}}, "0": {"nearest_atoms_Å": {"Se": [2.73, 2.73, 2.74, 2.87, 3.2], "Sb": [3.63]}, "guest_off_its_site_Å": 0.96, "largest_move_of_a_host_atom_Å": 1.15, "the_cell's_moment_μB": 0, "highest_filled_orbital": {"eV": -0.09, "percent_on_the_guest": 2}, "lowest_empty_orbital": {"eV": 1.57, "percent_on_the_guest": 0}}, "-2": {"nearest_atoms_Å": {"Se": [2.71, 2.71, 2.75, 2.8, 3.82, 3.85]}, "guest_off_its_site_Å": 0.63, "largest_move_of_a_host_atom_Å": 0.44, "the_cell's_moment_μB": 0, "highest_filled_orbital": {"eV": 0.07, "percent_on_the_guest": 6}, "lowest_empty_orbital": {"eV": 1.72, "percent_on_the_guest": 0}}}}}, "structure": {"host": {"relaxed_in": "r²SCAN+rVV10", "relaxed_by": "our DFT code", "cell": {"a": 12.011, "b": 3.989, "c": 11.609}, "sites": [["Sb", "4c", 0.0304, 0.25, 0.171], ["Sb", "4c", 0.3552, 0.25, 0.9615], ["Se", "4c", 0.0531, 0.25, 0.6286], ["Se", "4c", 0.2104, 0.25, 0.3061], ["Se", "4c", 0.3721, 0.25, 0.5542]], "starting_structure": "a measured one from the Crystallography Open Database"}, "defect_in_r²SCAN+rVV10": {"supercell_vectors_Å": [[0.0, 0.0, -11.609], [0.0, -11.966, 0.0], [-12.011, 0.0, 0.0]], "the_16_nearest_atoms_from_the_guest_by_charge_Å": {"+1": [["Se", -1.52, 0.2, -2.18], ["Se", 2.27, 0.85, 1.2], ["Se", 1.46, -2.02, -1.1], ["Se", 1.61, 2.19, -0.66], ["Se", -0.84, -1.63, 2.64], ["Se", -0.82, 2.22, 2.68], ["Se", -3.55, 0.25, 0.6], ["Sb", 0.17, -3.79, 0.23], ["Sb", -0.38, -1.79, -3.58], ["Sb", 0.15, 4.22, 0.46], ["Sb", -0.4, 2.17, -3.8], ["Sb", 1.47, -1.89, 3.73], ["Sb", 1.56, 2.28, 3.67], ["Sb", 4.19, 0.23, -2.12], ["Se", -1.64, -3.8, -2.24], ["Se", 2.32, -3.77, 1.94]], "0": [["Se", -1.14, -0.5, -2.37], ["Se", -0.31, 1.26, 2.36], ["Se", 1.92, -1.89, -0.2], ["Se", 1.93, 1.68, -1.24], ["Se", -3.1, -0.58, 0.5], ["Sb", 0.71, 3.52, 0.06], ["Se", 3.07, -0.97, 1.7], ["Se", -0.23, -2.61, 2.7], ["Sb", 0.11, 1.48, -3.59], ["Sb", 2.03, 1.32, 3.39], ["Se", -1.2, 3.45, -2.32], ["Sb", -3.91, 1.43, -1.31], ["Sb", 0.79, -4.38, 0.53], ["Sb", 0.03, -2.56, -3.87], ["Se", -3.11, 3.43, 0.5], ["Sb", -1.39, -0.51, 4.52]], "-1": [["Se", 0.89, -2.29, -0.96], ["Se", 1.69, 0.01, 2.02], ["Se", 0.91, 2.29, -0.95], ["Se", -2.0, 0.02, -1.84], ["Se", -1.45, -1.94, 2.91], ["Se", -1.45, 1.96, 2.9], ["Sb", -0.43, 3.98, 0.45], ["Sb", 3.55, 0.0, -1.91], ["Sb", -0.44, -4.0, 0.44], ["Sb", -1.02, 2.05, -3.39], ["Sb", -1.01, -2.01, -3.42], ["Se", -4.2, 0.02, 0.8], ["Sb", 0.98, -1.93, 3.79], ["Sb", 0.96, 1.94, 3.82], ["Se", 1.71, -3.99, 2.12], ["Se", 1.72, 4.01, 2.14]], "-2": [["Se", 1.61, -0.04, 2.1], ["Se", 1.0, 2.27, -0.96], ["Se", -2.06, -0.02, -1.79], ["Se", 0.96, -2.36, -0.97], ["Se", -1.42, 1.96, 3.0], ["Se", -1.43, -2.02, 3.02], ["Sb", -0.36, 3.91, 0.47], ["Sb", -1.04, 1.99, -3.32], ["Sb", -1.01, -2.03, -3.32], ["Sb", 3.59, -0.03, -1.85], ["Sb", -0.37, -4.01, 0.46], ["Se", -4.19, -0.02, 0.85], ["Sb", 1.0, 1.87, 3.9], ["Sb", 1.01, -1.97, 3.89], ["Se", 1.75, 3.96, 2.2], ["Se", 1.74, -4.03, 2.17]]}}}, "notes": {"on all the methods": ["Charges from +2 to −4 were calculated, in a supercell of 60 atoms whose images lie 11.6 Å apart. There, at one mean-value k-point, away from Γ, VASP relaxed 141 defect structures with PBEsol, and then, with r²SCAN+rVV10, the best at each charge that the defect held. A relaxation stops, often at its first step in the second functional, once it is predicted to gain under 4 meV more in the first or 8 meV in the second (16 after its first step), and that gain is counted. One that runs out of steps may have up to 50 meV left. The size correction (after Kumagai and Oba) uses a static permittivity of 13 to 109 by axis. Of the structures in PBEsol, 48 began from random distortions on the reported site, at charges of +2, +1, 0, −1, −2 and −4, and 18 of these came to no usable end. Where PBEsol left other forms near the best there, the lowest few were relaxed in r²SCAN+rVV10 too. Last, eleven in PBEsol began from the best structure of a nearby charge. That stage found no clearly lower state that is counted. Since the first supercell's size can decide between close structures, two more of them, at a charge of +2, were relaxed in r²SCAN+rVV10 in a larger one too. No clearly lower state came of that. After all that, one more structure on the reported site was supplied, since other runs of ours suggested a lower state or a further stable charge. At −4 there was one that we had relaxed from HSE06's structure in a first pass. That one was relaxed in r²SCAN+rVV10 in the first supercell and, if it was sound there, in the larger one, which decides. That lowered r²SCAN+rVV10's own state by 0.34 eV at −4. No such find was supplied at other charges, whose changes in the larger supercell stay as they were. Any other site is compared with this one as it was before those finds. Each of two sites of Sb had its own search through the charges. The numbers here are for the site Sb1, on which the defect costs least in r²SCAN+rVV10, to within 0.05 eV, at a charge of 0.", "The levels on the other site are only for information, and are from r²SCAN+rVV10's energies in the first supercell, counted from HSE06's valence-band top. So a lower state on another site may have been missed.", "Only the nearest neighbours are listed, so longer bonds may be left out.", "An element's sites are numbered in the order in which the structure lists them.", "Every value leaves out spin–orbit coupling, which in r²SCAN+rVV10 narrows the host's gap by 0.09 eV (8%).", "The host was relaxed with its symmetry kept. On a coarser k-mesh that both codes took, VASP's gap with the supercell's PAW files differs from our DFT code's in HSE06 by −0.030 eV (−2.1%), and in DD-RSH-CAM by −0.054 eV (−4.0%). The conduction-band bottom is set by our DFT code's gap, so depths below it from VASP's cells would change by as much against VASP's own.", "DD-RSH-CAM's share of exact exchange comes from the electronic permittivity in r²SCAN, and wasn't made self-consistent. Fitted to the screening in the random-phase approximation on r²SCAN's bands, its inverse range is 1.19 Å⁻¹.", "The search can still miss a lower structure. In 91 settled defects of a random sample, twelve further random starting structures at each charge that they held lowered the least energy at some Fermi level by over 0.1 eV in 11, in r²SCAN's first supercell. The median of those falls was 0.4 eV (17% of the gap), and the largest 1.9 eV. Counting unstable charges too, 27 of 424 states fell by over 0.1 eV. This record's values include no such further random structures.", "To scale any error here, 0.1 eV is 7.1% of this crystal's gap in HSE06. The tests and other runs of ours that the methods' notes cite mostly used earlier builds of the programs."], "on r²SCAN+rVV10": ["Aligned by the mean electrostatic potential, HSE06's valence-band top lies 0.21 eV below r²SCAN+rVV10's, and its conduction-band bottom 0.12 eV above r²SCAN+rVV10's, whose gap is 1.09 eV with the supercell's settings. Unless it is said below, a deep level stays put while those edges move, so its depth changes by that edge's shift.", "With r²SCAN+rVV10, VASP also relaxed the states that are stable or nearly so in a larger supercell, of 120 atoms whose images lie 16.7 Å apart, and corrected them likewise. That changed their energies by +0.24 eV at +2, −0.05 eV at +1, −0.01 eV at 0, −0.03 eV at −1, +0.02 eV at −2 and +0.26 eV at −4. In that cell they and the perfect crystal were last relaxed with four k-points in place of one, which by itself changed their energies by up to 0.03 eV. The results include those changes, while the structures and the relaxation that follows a capture are the first cell's. Any other charge takes the change of the nearest one that was repeated. Counting from the valence-band top, the first cell alone gave (+2/0) at 0.20 eV; (0/−1) at 0.24 eV; (−1/−2) at 0.43 eV; (−2/−4) unsettled at 1.31 eV.", "At a charge of −2, it has 4 Se at 2.65 to 2.72 Å, where Sb had 6 Se at 2.67 to 3.23 Å (of which 2 Se are now 3.85 to 3.90 Å away), and lies 0.7 Å off the site. At a charge of −1, with one unpaired electron and 68% of the atoms' spin on one Ag and four Se, it has 4 Se at 2.64 to 2.72 Å, where Sb had 6 Se at 2.67 to 3.23 Å (of which 2 Se are now 3.79 Å away), and lies 0.7 Å off the site. At a charge of 0, it has 5 Se at 2.68 to 3.19 Å, where Sb had 6 Se at 2.67 to 3.23 Å (of which 2 Se are now 3.64 to 3.76 Å away), and lies 1.0 Å off the site, and one Se atom has moved 1.2 Å towards the defect's site, and two Se have formed a bond of 2.40 Å. At a charge of +1, with one unpaired electron and 76% of the atoms' spin on four Se and one Ag, it has 5 Se at 2.66 to 3.22 Å, where Sb had 6 Se at 2.67 to 3.23 Å (of which 1 Se is now 3.57 Å away), and lies 0.5 Å off the site, and one Se atom has moved 1.0 Å off its site, and two Se have formed a bond of 2.38 Å.", "At a charge of −4 it or the atoms near it can rearrange, but the best such structure that was found misses being stable by 0.04 eV where it comes nearest: it has 6 Se at 2.72 to 3.30 Å, where Sb had 6 Se at 2.67 to 3.23 Å, and lies 0.4 Å off the site, and 2 Sb atoms have moved 1.1 to 1.2 Å off their sites.", "At a charge of −1 the defect can capture an electron from the conduction-band bottom, which frees 0.94 eV. The atoms then move, by 3.0 amu^½ Å in mass-weighted distance, and give 0.21 eV to phonons, so the emission peaks at 0.73 eV. Of that relaxation, 0.11 eV is the correction for the cell's size, mostly for the ions' polarisation beyond it. The motion and its forces are only those within the cell. By the forces that set off that motion, the phonons' mean energy is 16 meV, and so the Huang–Rhys factor is 13. That makes the band 0.14 eV wide at half its height in the cold, and 0.25 eV at 300 K. The two states' parabolas cross 0.65 eV up, which is the classical barrier to capture without light. Any error in HSE06's gap passes into these energies. Stiff modes rule the phonons' mean energy, so the Huang–Rhys factor is a lower bound. This isn't the light of a transition within Ag's own d or f shells, which wasn't calculated. In our tests of an earlier version of this method in GaN, emission peaks were 0.15 to 0.9 eV too low, or 4 to 26% of its gap.", "Where Ag has a partly filled d or f shell, its levels are less sure, since r²SCAN misplaces such a shell.", "With the Fermi level less than 0.59 eV below the conduction-band bottom its energy is below zero, so it would form until it had pushed the Fermi level back.", "At a charge of +2, where it isn't stable, the last carriers may be the band's own, which only so small a cell holds near the defect. The level (+1/0) lies inside r²SCAN's own valence band, and would leave the gap if it moved with that edge to HSE06's. The charges 0 and −1 are stable by 0.12 eV at most, which is within this method's error, so they may not all be stable.", "The chemical potentials rest on energies at 0 K in r²SCAN+rVV10, by our DFT code, of the elements, the host and any competing phases, each relaxed within its symmetry and searched for lower magnetic states in small cells. Those phases were picked from lists of known and predicted crystals by earlier calculations and learned potentials' estimates, so one may have been missed. Unmeasured cells that seem to be only the host with a little of the guest weren't counted.", "The potentials depend on a compound of which our lists have no measured structure. If it isn't really so stable, the defect would usually cost less."], "on HSE06": ["Our DFT code then relaxed the perfect cell and seven of the defect's structures in HSE06, on the same lattice but without dispersion forces. The perfect cell's atoms moved by up to 0.03 Å, which gained 0.14 eV, and the defect's structures were given the same moves beforehand. The valence-band top and the gap of 1.44 eV are HSE06's by our DFT code for the crystal's own cell, whose atoms were relaxed likewise, but on a k-mesh and with its symmetry kept. That widened the gap by 0.03 eV.", "At each structure's end our DFT code searched for a lower electronic state, with the net spin free. The atoms were held in that search, so it can miss a state that is lower only once they have moved. For the states that count it found none more than 0.03 eV lower.", "Last, this hybrid relaxed the defect straight from each supplied structure. At −4 that gave no clearly lower state that is counted.", "With r²SCAN+rVV10, VASP also relaxed the states that are stable or nearly so in a larger supercell, of 120 atoms whose images lie 16.7 Å apart, and corrected them likewise. That changed their energies by +0.24 eV at +2, −0.05 eV at +1, −0.01 eV at 0, −0.03 eV at −1, +0.02 eV at −2 and +0.26 eV at −4. In that cell they and the perfect crystal were last relaxed with four k-points in place of one, which by itself changed their energies by up to 0.03 eV. HSE06 wasn't run in that cell, and its energies at those charges are given the same changes. Any other charge takes the change of the nearest one that was repeated.", "As the Fermi level rises through the gap, the defect's charge goes from +2 to +1, then 0, then −2. (+2/+1) lies 0.07 eV above the valence-band top and 1.37 eV below the conduction-band bottom. (+1/0) lies 0.16 eV above the valence-band top and 1.28 eV below the conduction-band bottom. (0/−2) lies 0.40 eV above the valence-band top and 1.04 eV below the conduction-band bottom. It takes more than one electron at once, but there the charge −1 lies 0.04 eV higher, so near that a negative U isn't shown.", "Counting from the valence-band top, the study from r²SCAN+rVV10's energies, in HSE06's gap of 1.41 eV on r²SCAN's structure, has (+1/0) at 0.20 eV; (0/−1) at 0.23 eV; (−1/−2) at 0.47 eV.", "At a charge of −2, it has 4 Se at 2.68 to 2.78 Å, where Sb had 3 Se at 2.64 to 2.67 Å, and lies 0.7 Å off the site. At a charge of 0, it has 5 Se at 2.70 to 3.22 Å, where Sb had 3 Se at 2.64 to 2.67 Å (of which 1 Se is now 3.63 Å away), and lies 1.0 Å off the site, and one Se atom has moved 1.1 Å towards the defect's site, and two Se have formed a bond of 2.37 Å. At a charge of +1, with one unpaired electron and 58% of the atoms' spin on two Se and one Ag, it has 4 Se at 2.66 to 2.81 Å, where Sb had 3 Se at 2.64 to 2.67 Å, and lies 0.5 Å off the site, and one Se atom has moved 1.1 Å off its site, and two Se have formed a bond of 2.32 Å. At a charge of +2, it has 4 Se at 2.61 to 2.97 Å, where Sb had 3 Se at 2.64 to 2.67 Å, and lies 0.8 Å off the site, and 3 Se atoms have moved 0.8 to 0.9 Å off their sites, and two Se have formed a bond of 2.37 Å.", "At a charge of −4 it can rearrange, but the best such structure that was found misses being stable by 0.18 eV where it comes nearest: it has 5 Se at 2.72 to 3.19 Å, where Sb had 3 Se at 2.64 to 2.67 Å, and lies 0.4 Å off the site, and 2 Sb atoms have moved 1.1 to 1.2 Å off their sites.", "The defect's own relaxation in HSE06 gained 0.09 eV at +2, 0.05 eV at +1, 0.04 eV at 0, 0.02 eV at −1, 0.03 eV at −2 and 0.67 eV at −4.", "The following capture's numbers are only for information, and aren't settled, since one of its two states isn't counted as stable. At a charge of 0 the defect can capture an electron from the conduction-band bottom, which frees 1.00 eV. Of that relaxation, 0.08 eV is the correction for the cell's size, mostly for the ions' polarisation beyond it. The motion and its forces are only those within the cell. The two states' parabolas cross 0.01 eV up, which is the classical barrier to capture without light. Any error in HSE06's gap passes into these energies. This capture is at the level (0/−1), 0.44 eV above the valence-band top and 1.00 eV below the conduction-band bottom. That isn't among the levels above, since the state at a charge of −1 misses being stable by 0.04 eV where it comes nearest. In that state, with one unpaired electron and 67% of the atoms' spin on four Se and one Ag, it has 4 Se at 2.62 to 2.73 Å, where Sb had 3 Se at 2.64 to 2.67 Å, and lies 0.7 Å off the site.", "Where Ag has a partly filled d or f shell, its levels are less sure, since its starting structures and spins come mostly from semilocal functionals, and a hybrid too can misplace such a shell. That near the valence-band top, and at so high a charge, (+2/+1) may not lie in the gap at all, given the error of the correction for the cell's size.", "The charge +1 is stable by only 0.04 eV, which is within this method's error, so it may not be stable at all."], "on DD-RSH-CAM": ["Our DFT code then relaxed the perfect cell and eight of the defect's structures in DD-RSH-CAM, on the same lattice but without dispersion forces. The perfect cell's atoms moved by up to 0.03 Å, which gained 0.07 eV, and the defect's structures were given the same moves beforehand. The valence-band top and the gap of 1.37 eV are DD-RSH-CAM's by our DFT code for the crystal's own cell, whose atoms were relaxed likewise, but on a k-mesh and with its symmetry kept. That widened the gap by 0.02 eV. DD-RSH-CAM's share of exact exchange falls from 100% at short range to 7% at long range, which is the inverse of the crystal's electronic permittivity, and is half way between at 0.4 Å.", "At each structure's end our DFT code searched for a lower electronic state, with the net spin free. The atoms were held in that search, so it can miss a state that is lower only once they have moved. For the states that count it found none more than 0.03 eV lower.", "At a charge of −4 the defect was also relaxed from the structure and spin that it has in HSE06, which gave the state that counts, whose gain on relaxing is from there. Last, this hybrid relaxed the defect straight from each supplied structure. At −4 that gave no clearly lower state that is counted.", "With r²SCAN+rVV10, VASP also relaxed the states that are stable or nearly so in a larger supercell, of 120 atoms whose images lie 16.7 Å apart, and corrected them likewise. That changed their energies by +0.24 eV at +2, −0.05 eV at +1, −0.01 eV at 0, −0.03 eV at −1, +0.02 eV at −2 and +0.26 eV at −4. In that cell they and the perfect crystal were last relaxed with four k-points in place of one, which by itself changed their energies by up to 0.03 eV. DD-RSH-CAM wasn't run in that cell, and its energies at those charges are given the same changes. Any other charge takes the change of the nearest one that was repeated.", "As the Fermi level rises through the gap, the defect's charge goes from +2 to +1, then 0, then −2. (+2/+1) lies 0.05 eV above the valence-band top and 1.32 eV below the conduction-band bottom. (+1/0) lies 0.09 eV above the valence-band top and 1.28 eV below the conduction-band bottom. (0/−2) lies 0.37 eV above the valence-band top and 1.01 eV below the conduction-band bottom. It takes more than one electron at once, but there the charge −1 lies 0.09 eV higher, so near that a negative U isn't shown.", "Counting from the valence-band top, the study from r²SCAN+rVV10's energies, in HSE06's gap of 1.4 eV, has (+1/0) at 0.20 eV; (0/−1) at 0.23 eV; (−1/−2) at 0.47 eV.", "At a charge of −2, it has 4 Se at 2.71 to 2.80 Å, where Sb had 5 Se at 2.65 to 3.23 Å (of which 2 Se are now 3.82 to 3.85 Å away), and lies 0.6 Å off the site. At a charge of 0, it has 5 Se at 2.73 to 3.20 Å, where Sb had 5 Se at 2.65 to 3.23 Å (of which 2 Se are now 3.63 to 3.75 Å away), and lies 1.0 Å off the site, and one Se atom has moved 1.1 Å towards the defect's site, and two Se have formed a bond of 2.37 Å. At a charge of +1, with one unpaired electron and 56% of the atoms' spin on three Se, it has 5 Se at 2.70 to 3.24 Å, where Sb had 5 Se at 2.65 to 3.23 Å (of which 1 Se is now 3.63 Å away), and lies 0.5 Å off the site, and one Se atom has moved 1.1 Å off its site, and two Se have formed a bond of 2.33 Å. At a charge of +2, it has 4 Se at 2.64 to 2.95 Å, where Sb had 5 Se at 2.65 to 3.23 Å (of which 1 Se is now 3.55 Å away), and lies 0.8 Å off the site, and 3 Se atoms have moved 0.8 Å off their sites, and two Se have formed a bond of 2.36 Å.", "At a charge of −4 it can rearrange, but the best such structure that was found misses being stable by 0.22 eV where it comes nearest: it has 6 Se at 2.75 to 3.33 Å, where Sb had 5 Se at 2.65 to 3.23 Å, and lies 0.4 Å off the site, and 2 Sb atoms have moved 1.1 to 1.2 Å off their sites.", "The defect's own relaxation in DD-RSH-CAM gained 0.07 eV at +2, 0.05 eV at +1, 0.04 eV at 0, 0.02 eV at −1, 0.04 eV at −2 and 0.03 eV at −4.", "The following capture's numbers are only for information, and aren't settled, since one of its two states isn't counted as stable. At a charge of 0 the defect can capture an electron from the conduction-band bottom, which frees 0.91 eV. Its luminescence isn't settled, since with the atoms held the charge of −1 didn't stay on the defect, so these numbers are only for information. Of that relaxation, 0.07 eV is the correction for the cell's size, mostly for the ions' polarisation beyond it. The motion and its forces are only those within the cell. The two states' parabolas cross 0.00 eV up, which is the classical barrier to capture without light. Any error in DD-RSH-CAM's gap passes into these energies. This capture is at the level (0/−1), 0.46 eV above the valence-band top and 0.91 eV below the conduction-band bottom. That isn't among the levels above, since the state at a charge of −1 misses being stable by 0.09 eV where it comes nearest. In that state, with one unpaired electron and 62% of the atoms' spin on four Se and one Ag, it has 4 Se at 2.64 to 2.75 Å, where Sb had 5 Se at 2.65 to 3.23 Å (of which 2 Se are now 3.83 Å away), and lies 0.7 Å off the site.", "Where Ag has a partly filled d or f shell, its levels are less sure, since its starting structures and spins come mostly from semilocal functionals, and a hybrid too can misplace such a shell. That near the valence-band top, and at so high a charge, (+2/+1) may not lie in the gap at all, given the error of the correction for the cell's size.", "The charge +1 is stable by only 0.02 eV, which is within this method's error, so it may not be stable at all."]}, "run_times": ["HSE06 single point, with a search for lower states, in our DFT code, 2 runs (60 atoms): 492 to 1,031 s each on 8 vCPUs (Intel Xeon).", "HSE06 relaxation, with a search for lower states, in our DFT code, 9 runs (60 atoms): 446 to 4,228 s each on 8 vCPUs (AMD EPYC, Intel Xeon).", "HSE06 band edges of the host in our DFT code, 2 runs (20 atoms): 35 to 47 s each on 16 vCPUs (AMD EPYC).", "HSE06 relaxation of the host's own cell in our DFT code (20 atoms): 90 s on 8 vCPUs (AMD EPYC).", "DD-RSH-CAM single point, with a search for lower states, in our DFT code, 2 runs (60 atoms): 572 to 1,238 s each on 8 vCPUs (AMD EPYC, Intel Xeon).", "DD-RSH-CAM relaxation, with a search for lower states, in our DFT code, 9 runs (60 atoms): 547 to 4,008 s each on 8 vCPUs (AMD EPYC, Intel Xeon).", "DD-RSH-CAM band edges of the host in our DFT code, 2 runs (20 atoms): 53 to 59 s each on 16 vCPUs (AMD EPYC).", "DD-RSH-CAM relaxation of the host's own cell in our DFT code (20 atoms): 147 s on 8 vCPUs (AMD EPYC).", "HSE06 single point of a reference in our DFT code, 2 runs (1 to 2 atoms): 9 to 79 s each on 8 vCPUs (AMD EPYC, Intel Xeon).", "r²SCAN+rVV10 single point, with a search for lower states, in our DFT code, 5 runs (60 atoms): 76 to 827 s each on 8 vCPUs (AMD EPYC, Intel Xeon).", "r²SCAN+rVV10 single point of a reference in our DFT code, 2 runs (1 to 2 atoms): 4 to 10 s each on 8 vCPUs (AMD EPYC).", "G₀W₀ of the host in our DFT code (20 atoms): 87 s on 16 vCPUs (Intel Xeon).", "G₀W₀ of a doped supercell in our DFT code (60 atoms): 111 s on 16 vCPUs (Intel Xeon)."]}